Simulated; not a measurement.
{"formula": "ZnSe", "space_group": "F-43m", "property": "the elastic constants, and the bulk, shear and Young's moduli, in a hybrid", "method": {"name": "small strains in a hybrid, starting from the crystal as relaxed in B3LYP", "program": "dft", "run_in": "B3LYP", "as_run": ["The DFT code strained the relaxed crystal in B3LYP. Its stresses are corrected for a coarse k-mesh by runs of r²SCAN."], "in_general": "The crystal is strained slightly along each independent direction, in the hybrid that relaxed it and its own magnetic order. Each cell's atoms are relaxed on a coarse k-mesh, and r²SCAN's change of stress on a fine one corrects for that, except in a magnetic or correlated insulator, or where a strain nearly closes r²SCAN's gap. The moduli are Hill's means at 0 K. The DFT code relaxes the crystal and each strained cell's atoms, and gives the stresses. Our own scripts combine them and fit the constants."}, "notes": ["The DFT code strained the relaxed crystal in B3LYP. Its stresses are corrected for a coarse k-mesh by runs of r²SCAN."], "values": {"bulk_modulus_in_GPa": 56, "shear_modulus_in_GPa": 29, "Young's_modulus_in_GPa": 75}, "structure": {"cell": {"a": 5.781}, "sites": [["Zn", "4a", 0, 0, 0], ["Se", "4c", 0.25, 0.25, 0.25]], "relaxed_in": "B3LYP", "starting_structure": "a measured one from the Crystallography Open Database"}, "notes_on_the_results": {"notes": ["Elastic constants in GPa (atoms relaxed under strains of about 1%): C₁₁ = 81.1, C₁₂ = 43.3, C₄₄ = 39.4.", "A polycrystal, by Hill's mean: bulk modulus 55.9 GPa, shear modulus 29.3 GPa, Young's modulus 74.9 GPa, Poisson's ratio 0.28.", "Held at the hybrid's lattice and not its own, and with its atoms relaxed, r²SCAN gives a bulk modulus of 49.5 GPa and a shear modulus of 29.1 GPa."]}, "run_times": {"this_calculation": ["r²SCAN relaxation in a fixed cell for the elastic constants, 3 runs (2 atoms, 7×7×7 k-mesh): from 2 s (1 step) to 10 s (3 steps) on 4 vCPUs (AMD EPYC), summing to 18 s.", "B3LYP relaxation in a fixed cell for the elastic constants, 2 runs (2 atoms, 5×5×5 k-mesh, 2 steps): 12 to 16 s each on 16 vCPUs (AMD EPYC).", "r²SCAN single point for the elastic constants, 4 runs (2 atoms): from 2 s to 3 s (both of those: 7×7×7 k-mesh) on 4 vCPUs (AMD EPYC), summing to 11 s.", "Together these used 9.4 vCPU-minutes."]}}